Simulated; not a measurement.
{"formula": "CrN", "space_group": "P-6m2", "property": "electron–phonon coupling and superconductivity", "method": {"name": "An attempt at harmonic phonons and their coupling to the electrons by linear response in r²SCAN, without spin–orbit coupling, and then at the isotropic Eliashberg equations, with an assumed μ* of 0.13, the conventional value (arXiv:cond-mat/9604124), which we take at the phonons' root mean square energy", "program": "dft", "known_error": "In our tests on 39 superconductors it gave 0.3 to 5.5 times the measured transition temperature, and typically 1.3 times, on 20 its λ was typically 1.5 times the value inferred from experiment, and a few metals that hardly superconduct, or don't, got transitions of up to 12 K."}, "notes": ["Spin fluctuations are left out, and if they are strong here they would lower the transition, or remove it.", "In our test, V and two compounds of Ni got three to five times their measured transitions, and other crystals that are rich in V, Cr or Ni may too.", "The remaining notes are on the crystal's structure and ground state.", "r²SCAN can give a metal moments that are too large, or that the real one lacks, and can choose the wrong order."], "caution": "Some of these results are doubtful; see the notes after them.", "values": {"electron_phonon_coupling_lambda": null, "superconducting_temperature_K": null}, "structure": {"cell": {"a": 2.745, "c": 2.6}, "sites": [["Cr", "1a", 0, 0, 0], ["N", "1d", "1/3", "2/3", 0.5]], "relaxed_in": "r²SCAN", "starting_structure": "a calculated one from the Alexandria database"}, "ground_state": {"method": "r²SCAN", "program": "dft", "energy_above_hull_meV_per_atom": 333, "magnetic_order": "antiferromagnetic"}, "notes_on_the_results": {"notes": ["No value is given. The ground state has moments, which a run in PBEsol didn't keep, and this calculation is of the crystal without them.", "The run's numbers follow all the same. They may be far off.", "The DFT code relaxed the crystal again in r²SCAN, where its volume is 6.7% smaller and its cell's proportions change by 2%. Linear response gave its harmonic phonons and their coupling to the electrons, on a mesh that stands for a supercell 13 Å wide. The electrons' smearing of 0.4 eV, with which the phonons were calculated, can hide a weak charge-density wave. For the sums over the Fermi surface, the phonons and their coupling were interpolated onto a much denser mesh.", "Coupling: λ = 0.35, with 0.77 states per eV per atom at r²SCAN's Fermi level. The density of states is averaged over much less than 0.1 eV, and a mean over that range differs from it. The phonons that couple have a logarithmic mean of 48.3 meV and a root mean square of 54.5 meV, so λ⟨ω²⟩ = 1045 meV². That product goes inversely as the mass of the atoms that move, so it weighs light atoms most, and compares the strength of scattering only between crystals of like masses. The highest phonon is 88.2 meV.", "Phonons under 47.9 meV give half of λ. By wavevector, the 34% of the zone that couples most strongly gives half. The three lowest of the 6 branches give 52%. By the atoms that move, Cr gives 0.18 and N gives 0.17.", "Transition: the isotropic Eliashberg equations give 0.29 K with an assumed repulsion of μ* = 0.13 at the phonons' root mean square energy, 0.94 K with 0.10 and none down to 0.1 K with 0.16. McMillan's formula gives 0.33 K, and Allen and Dynes's 0.33 K.", "The anisotropic equations, which let the gap vary over the Fermi surface as it can in a clean crystal, and follow the density of states away from the Fermi level, give 1.4 K. At a quarter of that temperature, the middle 90% of the states at the Fermi level have gaps of 0.08 to 0.31 meV, a spread of 151% of their mean.", "The coupling makes the electrons 1 + λ = 1.35 times as heavy, and with that their heat capacity over the temperature is γ = 4.93 mJ/(mol K²) per formula unit. The bands alone give a plasma energy of E = 5.6 eV and a Fermi speed of v = 0.35 × 10⁶ m/s, in the mean over directions. Without defects, the London penetration depth is then ħc√(1 + λ)/E = 41 nm. Mitrović's fit gives a superconducting gap of Δ = 0.0439 meV for the isotropic transition, and so a coherence length of ħv/(πΔ(1 + λ)) = 1250 nm.", "With an eighth of the points on the mesh for the Fermi surface, λ comes out within 1%, and the transition within 0.1 K. The full mesh's density of states is within 3% of the converged one. The phonons' own mesh wasn't refined. The phonons were calculated directly at none of the wavevectors that would double the primitive cell, so an instability there could be missed.", "The remaining notes are on the crystal's structure and ground state.", "The crystal lies 333 meV per atom above another structure of this formula, a measured one (COD 9016422) in space group Fm-3m.", "In its magnetic order, a distortion strains the crystal by up to 0.8% and shifts atoms by up to 0.05 Å, which is averaged out in the structure that is given."]}, "run_times": {"this_property": ["r²SCAN single point (2 atoms, 9×9×9 k-mesh): 4 s on 4 vCPUs (AMD EPYC).", "r²SCAN relaxation, 2 runs (2 atoms): 11 s (6,156 k-points, 6 steps) and 12 s (16,250 k-points, 4 steps) on 4 vCPUs (AMD EPYC).", "r²SCAN DFPT electron–phonon coupling with its ground state, Boltzmann resistivity and Eliashberg equations (2 atoms, 15×15×15 k-mesh, 5×5×5 q-mesh, 38×38×38 fine k- and q-mesh): 25 min on 16 vCPUs (AMD EPYC).", "Together these used 6.6 vCPU-hours."]}}